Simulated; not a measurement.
{"formula": "MgTiO3", "space_group": "R-3", "property": "how the gap and the moments change with volume and pressure", "method": {"name": "a calculation under pressure, starting from the crystal as relaxed in LAK", "program": "VASP 6.6.1", "run_in": "LAK", "as_run": ["VASP calculated the response to pressure, in LAK."], "in_general": "The crystal is held at 2% less and more volume, or 1% if its gap is narrow, with its shape and atoms relaxed, in the ground state's own method and magnetic order. The gap is that method's own, and not a hybrid's. No slope counts where the two sides differ widely, as when another band edge or spin state takes over. Our DFT code or VASP gives each cell's forces, stress, moments and levels. Our DFT code relaxes the atoms, and our own scripts do so for VASP, whose stress they correct for its cutoff. They also choose the cells and take differences."}, "values": {"gap's_slope_with_the_logarithm_of_the_volume_in_eV": -1.96, "gap's_slope_with_pressure_in_meV_per_GPa": 11.1, "least_direct_gap's_slope_with_the_logarithm_of_the_volume_in_eV": -2.09, "growth_of_the_moments_for_1%_more_volume_in_%": null, "bulk_modulus_under_hydrostatic_pressure_in_GPa": 177}, "structure": {"cell": {"a": 5.074, "c": 13.923}, "sites": [["Mg", "6c", 0, 0, 0.1457], ["Ti", "6c", 0, 0, 0.3569], ["O", "18f", 0.0178, 0.3708, 0.9196]], "relaxed_in": "LAK", "starting_structure": "a measured one from the Crystallography Open Database"}, "notes_on_the_results": {"notes": ["VASP calculated the response to pressure, in LAK.", "Under pressure: with 2% less and more volume (steps of 0.02 in ln V), and the shape and atoms relaxed, the pressure changes by +3.70 and −3.38 GPa, which is a bulk modulus of 177 GPa. Each 1% of volume changes a by 0.28% and c by 0.44%.", "The LAK gap changes by +40 meV when squeezed and by −38 meV when stretched, so dE/d ln V is −1.96 eV and dE/dP is 11.1 meV per GPa.", "The least direct gap changes by +43 meV when squeezed and by −41 meV when stretched, so its dE/d ln V is −2.09 eV and its dE/dP is 11.8 meV per GPa."]}, "run_times": {"this_calculation": ["The learned potential PET-OMat, finite-difference Hessian to precondition DFT's relaxation, 5 runs (10 atoms): 8 to 10 s each on 4 vCPUs (AMD EPYC), summing to 45 s.", "VASP, LAK relaxation in a fixed cell, 5 runs (10 atoms, 432 k-points): from 1.8 min (2 steps) to 4.0 min (3 steps) on 16 vCPUs, summing to 16 min.", "VASP, LAK single point with band energies, 3 runs (10 atoms, 98 k-points): from 7.1 min to 7.2 min (both of those: bands at 45 k-points) on 4 vCPUs (AMD EPYC), summing to 21 min.", "Together these used 5.7 vCPU-hours."]}}